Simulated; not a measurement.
{"formula": "Sm5Ir2", "space_group": "C2/c", "property": "Bader charges", "method": {"name": "r²SCAN, with Bader's analysis of the density", "program": "our DFT code", "known_error": "In our tests on ten compounds of lanthanides with 4f in the core, our DFT code's charge on the lanthanide was 0.03 to 0.08 e higher than VASP's, and no other element's differed by more."}, "notes": ["Sites are numbered by element in the order of the structure's list, and are given only where an element's atoms differ by 0.05 e or more.", "A Bader charge is not an oxidation state: in a salt it's usually smaller, and in an alloy it also counts how the atoms share the space.", "Our own script averages the atoms' charges, and gives any maximum of the density on a bond between two like atoms of a non-metal or metalloid to those atoms.", "Electrons between the atoms, as in an electride, count as an atom's unless the density has a maximum there.", "The values leave out spin–orbit coupling.", "The remaining notes are on the crystal's structure and ground state.", "Sm is calculated as trivalent, with its 4f electrons held in the core, so their moment and levels are left out. Its PAW file is pslibrary's, regenerated with an added f projector that was set by agreement with VASP.", "The ground state's values with spin–orbit coupling are our DFT code's without it, plus the changes that VASP finds in r²SCAN, since our DFT code can't add it with our PAW files that hold 4f electrons in the core."], "structure": {"cell": {"a": 16.268, "b": 6.631, "c": 7.231, "beta": 96.54}, "sites": [["Sm", "4e", 0, 0.0678, 0.25], ["Sm", "8f", 0.0923, 0.3862, 0.9168], ["Sm", "8f", 0.2183, 0.0659, 0.3185], ["Ir", "8f", 0.111, 0.2138, 0.5733]], "relaxed_in": "r²SCAN", "starting_structure": "a calculated one from the Materials Project"}, "values": {"mean_charges_e": {"Sm": 1.03, "Ir": -2.58}, "charges_of_unlike_sites_e": {"Sm1": 1.21, "Sm2": 1.05, "Sm3": 0.93}, "mean_basin_volumes_Å3": {"Sm": 24.4, "Ir": 35.7}}, "ground_state": {"method": "r²SCAN", "program": "our DFT code", "energy_above_hull_meV_per_atom": 0, "magnetic_order_without_4f_moments": "none"}, "run_times": {"this_property": ["Our DFT code, r²SCAN single point with Bader charges (14 atoms, 240 k-points): 29 s on 16 vCPUs (AMD EPYC)."]}}